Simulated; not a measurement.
{"material": "amorphous SiO₂/largely crystalline HfO₂ with an oxide layer of 75% Y and 25% Li", "family": "dipole layers between amorphous silica and largely crystalline hafnia", "design": {"dopant": "Li", "codopant": "Y", "share": 75}, "added_cations_1e14_per_cm2": {"Li": 1.81, "Y": 5.44}, "method": "Learned potentials made this structure. NEP89 quenched the two films, and PET-MAD relaxed them, and then, with every mass set to 25 u, melted the middle of the stack at 5000 K, held it at 3200 K for 4.5 ps, cooled it to 1400 K in 9 ps and then to 100 K, and relaxed it. r²SCAN at 500 eV (PAW, Γ point, dipole correction) then relaxed it for up to 12 steps, towards 0.12 eV/Å. Atoms tagged 0 stayed where the potentials put them, and those tagged 2 moved as one body. The undoped stacks' and crystalline oxides' values were calculated beforehand in the DFT code, with the same PAW files. A threshold shift is the vacuum step of a blank, which is the same stack with a layer of HfO₂, less this stack's.", "check_against_measurements": "This method missed its check: for six elements, differences between mean shifts were 0.32 V off, where 0.25 was allowed and predicting no change gives 0.44. That supports a large change's direction, and not its size. The other quantities are unchecked. No measured shift was compared for Li. Measured with Y alone, in other stacks: −0.14 V for 0.1 nm of its oxide, and −0.22 V for 0.7 nm (Zheng et al., IEEE Transactions on Electron Devices, 2022).", "limits": "There is no silicon channel, gate metal or fixed charge, and the layer was put at the interface by hand. The potentials have no explicit long-range electrostatics. PET-MAD's energies favour large dipoles more than r²SCAN's do, so it probably exaggerates differences between layers. The slab's free faces can set its gap. The melt's height is fixed by an assumed volume for each oxide, which the added thickness mostly repeats.", "note": "This is one small glass. Its step scatters from glass to glass by 0.6 to 1.2 V, depending on the layer, so only the mean of many is a prediction. A state's shares are as the DFT code divides it among the atoms, and another division would give other shares.", "zero_of_the_shifts": "The blank only adds HfO₂ to HfO₂, which should shift nothing, yet its vacuum step lies 0.26 ± 0.05 V from that of the stack with no layer, for an unknown cause. So the zero of these shifts is unsure by about that much, and those from the blank were mostly more negative than the measured ones.", "threshold_shift_of_all_cells_V": {"mean": -0.529, "standard_error": 0.073, "cells": 128, "mean_from_the_stack_with_no_layer": -0.265}, "r2SCAN": {"vacuum_step_hafnia_less_silica_eV": -2.295, "slab_gap_eV": 2.645, "highest_filled_state_shares": {"O": 0.93, "Si": 0.03, "Hf": 0.0, "Y": 0.01, "Li": 0.02}, "lowest_empty_state_shares": {"O": 0.39, "Si": 0.0, "Hf": 0.61, "Y": 0.0, "Li": 0.0}, "threshold_shift_V": 0.794, "largest_force_left_eV_per_angstrom": 0.07, "dopants": {"Li": {"effective_coordination_number": 1.93, "oxygen_bond_angstrom": 1.821, "share_of_its_oxygens_on_Si": 1.0, "share_of_its_oxygens_on_Hf": 0.0}, "Y": {"effective_coordination_number": 5.62, "oxygen_bond_angstrom": 2.276, "share_of_its_oxygens_on_Si": 0.39, "share_of_its_oxygens_on_Hf": 0.74}}, "Si_O_Si_bridges": 41, "oxygens_on_one_Si": 14, "O_O_bonds": 0}, "structure_from_the_learned_potentials": {"cell_angstrom": [10.5, 10.5, 29.0], "elements": "O Si O O O O Si O O O Si O O O Si O O Si O Si O Si O O O Si O Si Si O Si Si O O O O Si O O O O O Si O O O O O Si Si Si Si O O O O O O O O Si O O Si Si Si O O Si O Si O O Hf O Hf Hf Hf Hf O Hf O Hf Hf O O Hf O Hf O Hf O Hf O O Hf O O O Hf O Hf O O O O O O O O O O Hf O O O O O O O O O O O Hf Hf Hf O Hf O O Hf O O O O Hf O Hf O Hf O O O O O O Y O O O O Y O O O Y Li Y Y Y Li", "tags": "010100001001101001000101011101000010001111011110110101011011111010010011112211221221121212112222111112212221122121222111122212211112121112222121111111111111111111", "positions_angstrom": [[2.121, 7.28, 5.318], [7.194, 7.831, 9.783], [10.264, 1.556, 8.053], [4.099, 5.181, 16.153], [2.691, 8.242, 7.807], [8.355, 8.876, 6.872], [4.831, 10.38, 6.201], [0.05, 10.174, 6.092], [5.711, 1.77, 14.364], [6.27, 8.581, 8.44], [0.687, 0.964, 6.829], [2.901, 8.994, 11.268], [1.312, 2.619, 10.082], [10.127, 7.461, 5.689], [2.181, 7.553, 11.326], [0.096, 8.623, 8.104], [5.405, 4.219, 6.467], [5.977, 5.33, 10.142], [1.073, 3.748, 7.657], [0.381, 2.865, 8.812], [3.674, 9.359, 5.623], [8.026, 2.958, 10.078], [3.021, 3.514, 5.794], [8.379, 7.062, 9.13], [0.8, 4.905, 5.334], [4.437, 6.021, 14.815], [6.005, 6.369, 14.606], [4.397, 0.881, 14.154], [0.868, 6.426, 5.901], [7.323, 4.481, 9.957], [1.425, 3.586, 6.082], [3.498, 0.993, 8.424], [4.831, 1.484, 5.727], [4.603, 10.494, 7.794], [7.643, 8.811, 11.058], [6.742, 6.724, 6.71], [9.913, 8.779, 6.642], [4.023, 2.496, 8.026], [3.606, 0.681, 9.993], [2.731, 3.653, 11.861], [1.386, 9.773, 13.779], [7.335, 1.861, 9.2], [6.857, 8.356, 6.954], [5.068, 4.574, 11.256], [3.204, 6.344, 11.576], [9.519, 3.554, 9.424], [6.153, 6.864, 10.615], [1.055, 6.288, 7.52], [3.71, 4.894, 12.056], [7.634, 6.099, 14.391], [1.317, 7.613, 8.41], [0.4, 8.505, 13.52], [0.813, 2.128, 5.679], [1.042, 7.489, 12.457], [2.126, 0.716, 7.572], [4.334, 0.276, 12.609], [1.952, 0.969, 11.879], [6.137, 9.443, 5.958], [6.814, 9.037, 13.636], [1.428, 7.247, 9.943], [3.221, 0.068, 11.462], [8.134, 2.652, 11.648], [3.902, 4.997, 13.677], [5.452, 5.758, 7.081], [7.907, 8.437, 12.642], [3.242, 7.932, 6.289], [4.287, 6.706, 6.474], [7.936, 4.56, 14.587], [4.372, 2.923, 6.483], [5.309, 5.519, 8.687], [1.569, 2.543, 11.694], [0.379, 7.753, 14.983], [6.208, 1.754, 18.323], [0.604, 1.232, 14.359], [2.549, 3.415, 21.661], [4.299, 4.829, 22.147], [4.274, 5.884, 18.146], [9.664, 3.357, 19.514], [4.299, 10.076, 22.161], [6.053, 5.941, 21.867], [6.002, 8.357, 19.469], [9.548, 3.411, 21.665], [0.799, 4.826, 22.147], [2.504, 8.55, 19.514], [5.948, 4.634, 18.032], [2.549, 0.689, 21.865], [9.602, 8.444, 19.603], [4.298, 8.702, 23.632], [9.499, 8.684, 16.253], [7.795, 3.453, 23.62], [4.367, 0.653, 18.506], [5.807, 7.197, 17.619], [9.55, 2.16, 23.249], [2.548, 8.663, 21.677], [4.296, 3.457, 23.618], [0.8, 10.074, 22.161], [7.802, 7.316, 19.457], [9.872, 7.305, 17.731], [0.892, 2.188, 19.573], [0.854, 5.924, 18.387], [8.124, 7.043, 15.698], [7.801, 4.827, 22.15], [0.799, 6.261, 23.678], [4.244, 7.31, 19.669], [4.3, 1.018, 23.677], [6.046, 3.416, 21.663], [6.047, 8.664, 21.677], [0.854, 4.653, 20.035], [7.797, 4.208, 19.957], [0.8, 1.016, 23.679], [0.802, 3.455, 23.618], [9.217, 1.247, 14.464], [2.549, 7.408, 23.256], [4.261, 4.631, 19.929], [7.805, 6.26, 23.681], [9.549, 0.684, 21.87], [6.051, 0.689, 21.867], [0.818, 7.28, 19.856], [9.729, 4.704, 18.016], [3.047, 2.043, 17.768], [0.83, 9.792, 19.992], [9.55, 5.939, 21.863], [9.547, 8.66, 21.676], [4.299, 6.262, 23.676], [5.942, 3.354, 19.55], [7.798, 10.074, 22.163], [6.05, 2.164, 23.248], [0.538, 2.705, 12.909], [2.588, 3.227, 19.549], [7.708, 9.872, 19.93], [4.269, 2.064, 19.962], [2.55, 2.165, 23.246], [4.256, 9.823, 20.045], [2.548, 5.941, 21.862], [9.534, 9.757, 18.102], [2.711, 9.905, 17.929], [7.709, 0.327, 18.087], [7.8, 1.015, 23.682], [9.551, 7.407, 23.256], [0.799, 8.702, 23.632], [6.051, 7.41, 23.258], [2.428, 4.604, 17.989], [7.794, 8.701, 23.634], [5.82, 9.757, 17.986], [3.834, 7.497, 14.971], [0.907, 2.298, 16.061], [4.312, 10.151, 15.287], [7.708, 2.518, 13.688], [0.487, 10.088, 16.086], [9.408, 8.988, 13.11], [9.029, 1.839, 18.379], [8.045, 6.808, 12.989], [0.736, 0.83, 17.869], [2.43, 7.227, 17.772], [7.794, 9.789, 16.324], [3.005, 1.709, 14.466], [5.986, 8.671, 15.542], [8.88, 5.386, 9.199], [7.788, 5.888, 17.742], [2.414, 8.922, 15.795], [2.828, 3.25, 15.958], [6.527, 0.32, 8.969]]}, "structure_after_r2SCAN": {"cell_angstrom": [10.5, 10.5, 29.0], "elements": "O Si O O O O Si O O O Si O O O Si O O Si O Si O Si O O O Si O Si Si O Si Si O O O O Si O O O O O Si O O O O O Si Si Si Si O O O O O O O O Si O O Si Si Si O O Si O Si O O Hf O Hf Hf Hf Hf O Hf O Hf Hf O O Hf O Hf O Hf O Hf O O Hf O O O Hf O Hf O O O O O O O O O O Hf O O O O O O O O O O O Hf Hf Hf O Hf O O Hf O O O O Hf O Hf O Hf O O O O O O Y O O O O Y O O O Y Li Y Y Y Li", "tags": "010100001001101001000101011101000010001111011110110101011011111010010011112211221221121212112222111112212221122121222111122212211112121112222121111111111111111111", "positions_angstrom": [[2.121, 7.28, 5.318], [7.232, 7.883, 9.724], [10.264, 1.556, 8.053], [4.035, 5.473, 15.993], [2.691, 8.242, 7.807], [8.355, 8.876, 6.872], [4.831, 10.38, 6.201], [0.05, 10.174, 6.092], [5.727, 1.966, 14.22], [6.27, 8.581, 8.44], [0.687, 0.964, 6.829], [2.92, 9.036, 11.251], [1.362, 2.621, 10.032], [10.127, 7.461, 5.689], [2.233, 7.578, 11.281], [0.096, 8.623, 8.104], [5.405, 4.219, 6.467], [6.044, 5.388, 10.111], [1.073, 3.748, 7.657], [0.381, 2.865, 8.812], [3.674, 9.359, 5.623], [8.036, 3.009, 10.019], [3.021, 3.514, 5.794], [8.426, 7.112, 9.097], [0.8, 4.905, 5.334], [4.398, 6.242, 14.625], [5.972, 6.538, 14.403], [4.411, 1.073, 14.077], [0.868, 6.426, 5.901], [7.39, 4.552, 9.905], [1.425, 3.586, 6.082], [3.498, 0.993, 8.424], [4.831, 1.484, 5.727], [4.603, 10.494, 7.794], [7.676, 8.938, 10.929], [6.742, 6.724, 6.71], [9.913, 8.779, 6.642], [4.023, 2.496, 8.026], [3.604, 0.713, 9.998], [2.867, 3.665, 11.726], [1.45, 9.829, 13.666], [7.326, 1.934, 9.136], [6.857, 8.356, 6.954], [5.202, 4.637, 11.287], [3.283, 6.37, 11.392], [9.552, 3.573, 9.434], [6.219, 6.918, 10.586], [1.055, 6.288, 7.52], [3.777, 4.946, 11.95], [7.61, 6.282, 14.245], [1.317, 7.613, 8.41], [0.468, 8.556, 13.428], [0.813, 2.128, 5.679], [1.172, 7.462, 12.487], [2.126, 0.716, 7.572], [4.328, 0.352, 12.591], [1.943, 1.04, 11.891], [6.137, 9.443, 5.958], [6.921, 9.22, 13.498], [1.384, 7.293, 9.955], [3.209, 0.114, 11.459], [8.136, 2.71, 11.592], [3.82, 5.132, 13.581], [5.452, 5.758, 7.081], [7.979, 8.581, 12.496], [3.242, 7.932, 6.289], [4.287, 6.706, 6.474], [7.926, 4.754, 14.491], [4.372, 2.923, 6.483], [5.309, 5.519, 8.687], [1.637, 2.629, 11.623], [0.358, 7.893, 14.924], [6.164, 2.055, 18.12], [0.623, 1.34, 14.168], [2.478, 3.726, 21.433], [4.229, 5.14, 21.919], [4.213, 6.184, 17.945], [9.6, 3.659, 19.278], [4.228, 10.388, 21.932], [5.983, 6.252, 21.638], [5.933, 8.665, 19.26], [9.477, 3.722, 21.437], [0.728, 5.138, 21.919], [2.444, 8.864, 19.302], [5.882, 4.931, 17.822], [2.478, 1.0, 21.636], [9.538, 8.757, 19.381], [4.227, 9.014, 23.404], [9.456, 8.967, 16.043], [7.725, 3.765, 23.392], [4.314, 0.962, 18.264], [5.747, 7.492, 17.421], [9.479, 2.472, 23.021], [2.478, 8.974, 21.449], [4.225, 3.768, 23.39], [0.73, 10.386, 21.932], [7.732, 7.634, 19.258], [9.785, 7.61, 17.55], [0.831, 2.507, 19.338], [0.782, 6.237, 18.169], [8.058, 7.284, 15.524], [7.73, 5.138, 21.922], [0.728, 6.572, 23.45], [4.175, 7.622, 19.464], [4.229, 1.329, 23.449], [5.976, 3.728, 21.435], [5.976, 8.976, 21.449], [0.776, 4.971, 19.813], [7.732, 4.524, 19.724], [0.729, 1.328, 23.451], [0.731, 3.767, 23.39], [9.241, 1.312, 14.255], [2.479, 7.719, 23.028], [4.19, 4.937, 19.71], [7.734, 6.572, 23.452], [9.478, 0.995, 21.641], [5.981, 1.0, 21.638], [0.758, 7.592, 19.641], [9.677, 5.001, 17.787], [3.005, 2.38, 17.535], [0.759, 10.108, 19.775], [9.48, 6.25, 21.634], [9.477, 8.972, 21.447], [4.229, 6.573, 23.448], [5.876, 3.653, 19.321], [7.727, 10.386, 21.934], [5.979, 2.476, 23.019], [0.609, 2.905, 12.814], [2.526, 3.532, 19.307], [7.662, 10.19, 19.721], [4.202, 2.366, 19.733], [2.48, 2.477, 23.018], [4.199, 10.144, 19.826], [2.477, 6.252, 21.634], [9.48, 10.065, 17.878], [2.65, 10.22, 17.746], [7.652, 0.618, 17.864], [7.729, 1.327, 23.454], [9.48, 7.718, 23.028], [0.729, 9.014, 23.404], [5.98, 7.721, 23.03], [2.342, 4.921, 17.771], [7.724, 9.012, 23.406], [5.779, 10.054, 17.793], [3.814, 7.729, 14.712], [0.85, 2.496, 15.834], [4.335, 10.39, 15.25], [7.73, 2.677, 13.61], [0.495, 10.3, 15.902], [9.512, 9.066, 12.934], [8.966, 2.141, 18.162], [8.071, 6.952, 12.845], [0.68, 1.119, 17.65], [2.378, 7.545, 17.558], [7.741, 10.054, 16.128], [3.025, 1.908, 14.353], [5.988, 8.875, 15.348], [8.976, 5.446, 9.231], [7.73, 6.175, 17.562], [2.432, 9.124, 15.671], [2.704, 3.55, 15.696], [6.521, 0.379, 8.957]]}, "run_times": ["melt and quench of 2 cells with the learned potential PET-MAD, 64 runs (162 atoms): 1,920 to 5,790 s each on 4 vCPUs (AMD EPYC, Intel Xeon).", "r²SCAN relaxation, 128 runs (162 atoms): 92 to 1,271 s each on 16 vCPUs (AMD EPYC, Intel Xeon).", "HSE06 single point, 4 runs (162 atoms): 438 to 804 s each on 16 vCPUs (AMD EPYC, Intel Xeon)."]}